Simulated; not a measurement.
{"formula": "HfNI", "space_group": "R-3m", "property": "one free layer's structure and bands, and the energy to peel it off the crystal", "method": {"name": "r²SCAN+rVV10, with HSE06 for the gap that is marked so", "program": "dft", "known_error": "In our tests its exfoliation energies lay within the wide scatter of measurements for three crystals and 35% under the one measurement for a fourth, the gaps of 11 monolayers were on average a fifth narrower than tunnelling spectra give on a substrate (which itself narrows them), and the ionisation energies of three dichalcogenides were within 0.15 eV of the usual values on a substrate, so that with the narrow gaps their affinities came out 0.4 to 0.6 eV too large, while wide-gap BN's ionisation energy was 1.5 eV too small. Those tests were all without HSE06."}, "notes": ["The layer's other figures leave out spin–orbit coupling.", "The shortest contact between the crystal's layers is I–I.", "The layer was relaxed with about 14 Å of vacuum between its images, keeping its symmetry, and wasn't tested for distortions or unstable vibrations. Its cell is converged to about 0.3% by its stress, with any steps made between relaxations in fixed cells.", "The space group and the ground state are the bulk crystal's, as are the sizes of the errors in the later notes, though their warnings about the method hold for the layer too.", "The remaining notes are on the crystal's structure and ground state.", "A real form can lie above another if it is made at high pressure or temperature. DFT can also misrank two forms, as r²SCAN puts rutile above anatase, and hcp Co above bcc.", "The gap in r²SCAN+rVV10 is typically 20 to 30% too narrow, by our tests.", "With spin–orbit coupling a gap in r²SCAN+rVV10 is usually too narrow, so it needn't be nearer the real one than the gap without."], "caution": "Some of these results are doubtful; see the notes after them.", "values": {"exfoliation_energy_meV_per_Å2": 18.7, "exfoliation_energy_meV_per_atom": 37, "layer_band_gap_eV": 1.26, "layer_gap_is_direct": false, "layer_least_direct_gap_eV": 2.51, "layer_valence_top_at": "Γ", "layer_conduction_bottom_at": "K", "layer_band_gap_hse06_eV": 1.81, "layer_band_gap_with_spin_orbit_eV": 0.86, "layer_ionisation_energy_eV": 5.32, "layer_electron_affinity_eV": 4.06, "layer_magnetic_order": "none", "layer_thickness_between_outermost_nuclei_Å": 6.92, "layer_strain_when_freed_percent": 0.0, "layer_spacing_in_the_crystal_Å": 10.49, "shortest_contact_between_layers_Å": 4.16}, "structure": {"free_layer": {"layer_group_in_its_standard_setting": "p-3m1", "cell": {"a": 3.688, "b": 3.688, "gamma": 120.0}, "columns": ["element", "x", "y", "height_Å"], "atoms": [["Hf", 0.3333, 0.6667, -1.265], ["Hf", 0.6667, 0.3333, 1.265], ["N", 0.6667, 0.3333, -0.865], ["N", 0.3333, 0.6667, 0.865], ["I", 0.0, 0.0, -3.458], ["I", 0.0, 0.0, 3.458]], "relaxed_in": "r²SCAN+rVV10"}, "bulk_crystal": {"cell": {"a": 3.688, "c": 31.475}, "sites": [["Hf", "6c", 0, 0, 0.2068], ["N", "6c", 0, 0, 0.1392], ["I", "6c", 0, 0, 0.3901]], "relaxed_in": "r²SCAN+rVV10", "starting_structure": "a calculated one from the Materials Project"}}, "ground_state": {"method": "r²SCAN+rVV10", "program": "dft", "energy_above_hull_meV_per_atom": 40, "magnetic_order": "none"}, "notes_on_the_results": {"notes": ["Where the edges lie is less sure than the gap, since other valleys may come close.", "In HSE06, by the DFT code, at the same positions and without spin–orbit coupling, the layer's gap is 1.81 eV, indirect by 1.16 eV. The crystal's gap in HSE06 is 1.75 eV.", "In the DFT code's r²SCAN+rVV10, the layer's gap is 0.86 eV with spin–orbit coupling and 1.26 eV without.", "The remaining notes are on the crystal's structure and ground state.", "The crystal lies 40 meV per atom above another structure of this formula, one built by analogy with a form of ZrNI, in space group Pmmn."]}, "run_times": {"this_property": ["r²SCAN+rVV10 single point, 7 runs (6 atoms): from 5 s (27 k-points, cell with vacuum) to 10 s (108 k-points) on 4 vCPUs (AMD EPYC), summing to 49 s.", "r²SCAN+rVV10 relaxation in a fixed cell, 2 runs (6 atoms, 36 k-points, cell with vacuum): 8 s (3 steps) and 9 s (4 steps) on 4 vCPUs (AMD EPYC).", "r²SCAN+rVV10 single point with band energies, 6 runs (6 atoms, 36 k-points, cell with vacuum): from 7 s (bands at 21 k-points) to 10 s (bands at 43 k-points) on 4 vCPUs (AMD EPYC), summing to 52 s.", "HSE06 single point with band energies, 2 runs (6 atoms): 41 s (144 k-points, bands at 2 k-points) and 72 s (128 k-points, bands at 1 k-point) on 16 vCPUs.", "r²SCAN+rVV10+SOC single point with band energies, 2 runs (6 atoms, 27 k-points, cell with vacuum): 10 s (bands at 12 k-points) and 12 s (with a search for the band edges over many further k-points) on 16 vCPUs (AMD EPYC).", "Together these used 44 vCPU-minutes."]}}